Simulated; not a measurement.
{"material": "CaPd5", "structure_type": "space group P6/mmm", "space_group": "P6/mmm (191)", "method": "Plane-wave PAW DFT, on a perfect, fully ordered crystal. r²SCAN, PBEsol and RPBE each relaxed it at 0 K within its space group, and searched its primitive cell for a lower electronic or magnetic state. Each keeps its own lattice. The main method is r²SCAN, whose lattice and moments any further method takes, with no such search. Spin–orbit coupling is left out unless it's named. The linearised Boltzmann equation was solved with harmonic phonons and their couplings from density-functional perturbation theory. It leaves out thermal expansion, anharmonicity, defects, and scattering by other electrons or by spins. A mean resistivity is that of the mean conductivity. A mean free path is the Fermi surface's ρλ over the resistivity, unless it's weighted by the current.", "lab_check": "This method missed its lab check. At room temperature the main method differed from the measured phonon-limited resistivities of 10 compounds by a factor of 1.6 on average (7 too low). Studies of one compound can differ by 70%. It differed from 16 less certain values, most of which include defects' resistance, by a factor of 1.9 on average (15 too low).", "conventional_cell_by_method": {"r²SCAN": {"a_A": 5.2953, "c_A": 4.4236}, "PBEsol": {"a_A": 5.2565, "c_A": 4.3861}, "RPBE": {"a_A": 5.402, "c_A": 4.5106}}, "primitive_cell_in_r²SCAN": {"vectors_A": [[5.2953, 0.0, 0.0], [-2.6477, 4.5859, 0.0], [0.0, 0.0, 4.4236]], "fractional_sites": [["Ca", 0.0, 0.0, 0.0], ["Pd", 0.3333, 0.6667, 0.0], ["Pd", 0.6667, 0.3333, 0.0], ["Pd", 0.5, 0.0, 0.5], ["Pd", 0.0, 0.5, 0.5], ["Pd", 0.5, 0.5, 0.5]]}, "by_method": {"r²SCAN": {"resistivity_uohm_cm": {"295 K": {"along a": 21.8, "along c": 16.2, "mean": 19.6}, "373 K": {"along a": 27.8, "along c": 20.7, "mean": 25.0}, "673 K": {"along a": 49.9, "along c": 38.2, "mean": 45.3}}, "at_295_K": {"mean_free_path_nm": {"along a": 5.6, "along c": 4.13}, "current_weighted_mean_free_path_nm": {"along a": 6.92, "along c": 4.85}}, "on_the_0_K_Fermi_surface": {"electron_phonon_coupling": 0.421, "transport_coupling": {"along a": 0.422, "along c": 0.474}, "log_mean_phonon_meV": 10.4, "squared_plasma_energy_eV2": {"along a": 21.3, "along c": 33.1}}}, "PBEsol": {"resistivity_uohm_cm": {"295 K": {"along a": 19.3, "along c": 14.0, "mean": 17.1}, "373 K": {"along a": 24.6, "along c": 17.9, "mean": 21.9}, "673 K": {"along a": 44.7, "along c": 33.5, "mean": 40.2}}, "at_295_K": {"mean_free_path_nm": {"along a": 6.03, "along c": 4.65}, "current_weighted_mean_free_path_nm": {"along a": 7.18, "along c": 5.21}}, "on_the_0_K_Fermi_surface": {"electron_phonon_coupling": 0.38, "transport_coupling": {"along a": 0.382, "along c": 0.425}, "log_mean_phonon_meV": 11.3, "squared_plasma_energy_eV2": {"along a": 21.7, "along c": 33.7}}}, "RPBE": {"resistivity_uohm_cm": {"295 K": {"along a": 23.5, "along c": 17.5, "mean": 21.1}, "373 K": {"along a": 29.9, "along c": 22.3, "mean": 26.9}, "673 K": {"along a": 53.5, "along c": 41.3, "mean": 48.7}}, "at_295_K": {"mean_free_path_nm": {"along a": 5.39, "along c": 3.99}, "current_weighted_mean_free_path_nm": {"along a": 6.58, "along c": 4.66}}, "on_the_0_K_Fermi_surface": {"electron_phonon_coupling": 0.385, "transport_coupling": {"along a": 0.393, "along c": 0.442}, "log_mean_phonon_meV": 10.0, "squared_plasma_energy_eV2": {"along a": 18.5, "along c": 28.6}}}, "r²SCAN with spin–orbit coupling": {"resistivity_uohm_cm": {"295 K": {"along a": 23.9, "along c": 16.9, "mean": 21.0}, "373 K": {"along a": 30.4, "along c": 21.7, "mean": 26.8}, "673 K": {"along a": 54.7, "along c": 40.1, "mean": 48.8}}, "at_295_K": {"mean_free_path_nm": {"along a": 5.25, "along c": 4.01}, "current_weighted_mean_free_path_nm": {"along a": 6.45, "along c": 4.68}}, "on_the_0_K_Fermi_surface": {"electron_phonon_coupling": 0.427, "transport_coupling": {"along a": 0.43, "along c": 0.479}, "log_mean_phonon_meV": 10.3, "squared_plasma_energy_eV2": {"along a": 20.0, "along c": 32.1}}}}, "mean_resistivity_at_295_K": {"range_across_methods_as_percent_of_their_mean": 20.0, "over_copper's_in_the_same_functional": {"r²SCAN": 11.8, "PBEsol": 10.6, "RPBE": 11.3, "r²SCAN with spin–orbit coupling": 12.7}}, "convergence_in_r²SCAN_at_295_K": {"meshes": {"electrons": [12, 12, 12], "phonons": [3, 3, 3], "scattering": [12, 12, 12]}, "compared_with": {"electrons": [20, 20, 20], "phonons": [5, 5, 5], "scattering": [18, 18, 18]}, "largest_change_of_the_resistivity_along_an_axis_percent": -0.8}, "run_times": ["r²SCAN relaxation of the crystal, with a search for lower electronic states, in the DFT code (6 atoms): 61 s on 32 vCPUs (AMD EPYC 9755).", "PBEsol relaxation of the crystal, with a search for lower electronic states, in the DFT code (6 atoms): 37 s on 32 vCPUs (Intel Xeon).", "RPBE relaxation of the crystal, with a search for lower electronic states, in the DFT code (6 atoms): 41 s on 32 vCPUs (AMD EPYC 9755).", "r²SCAN phonons and phonon-limited resistivity, in the DFT code, 2 runs (6 atoms): 91 to 255 s each on one H100.", "PBEsol phonons and phonon-limited resistivity, in the DFT code (6 atoms): 399 s on 32 vCPUs (AMD EPYC).", "RPBE phonons and phonon-limited resistivity, in the DFT code, 2 runs (6 atoms): 494 to 921 s each on 32 vCPUs (AMD EPYC, AMD EPYC 9755).", "r²SCAN with spin–orbit coupling phonons and phonon-limited resistivity, in the DFT code, 2 runs (6 atoms): 2,560 to 5,488 s each on 32 vCPUs (AMD EPYC, AMD EPYC 9755).", "r²SCAN phonons and phonon-limited resistivity, in the DFT code (6 atoms): 600 s on 32 vCPUs (Intel Xeon).", "PBEsol phonons and phonon-limited resistivity, in the DFT code (6 atoms): 54 s on one H100."]}